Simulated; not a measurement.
{"formula": "K5Pr4Si4O16F", "space_group": "I-4", "property": "relaxed structure and formation energy", "method": {"name": "r²SCAN", "program": "our DFT code", "known_error": "On compounds of trivalent lanthanides with 4f in the core in our tests, it missed measured volumes by 1.5% and five formation enthalpies by 0.1 eV per atom on average. Its competing phases and elements may have used any of our builds. Put on one zero, their energies agreed within 0.13 meV per atom in nine of ten, but about one magnetic run in fifty ended in another state."}, "notes": ["A learned potential took the relaxation's first steps, and DFT finished it. No distortion of lower symmetry was looked for, except any that an order of spins or orbitals brings, so the crystal may be unstable against one.", "The hull is built from a list of measured and predicted phases of these elements, in the same method. Most of those were relaxed by a learned potential and then loosely by DFT, which in a few left the potential's cell as it was.", "A label such as K1 counts that element's sites, in the structure's order.", "Our list of phases has no other structure of this formula, so none was compared.", "Pr is calculated as trivalent, with its 4f electrons held in the core, so their moment and levels are left out. Its PAW file is pslibrary's, regenerated with an added f projector that was set by agreement with VASP.", "Holding 4f in the core leaves false steps in formation energy from one lanthanide to the next. In our tests against measurement, and relative to La₂O₃, the sesquioxides in plain r²SCAN are bound too weakly by 0.4 eV for each Pr, 0.25 for Nd and 0.1 for Sm, and too strongly by up to 0.1 for Tb to Er and 0.2 for Tm. Gd's and Lu's, with 4f in the valence, are 0.15 and 0.2 too weak on that scale. The steps are smaller in alloys. The energy above the hull mostly cancels these steps. A frozen 4f shell overstates the lanthanides' contraction. In our r²SCAN tests against measured cells, insulators' volumes were typically 2% too large with Pr or Nd and 1 to 2% too small with Dy to Tm, against 0.5% too large with Y, La or Lu. Pr's filled 4f level can really lie above the anions' bands, and narrow the gap greatly. Pr₂O₃'s measured optical gap is 3.9 eV (quoted by Boust et al., arXiv:2110.00400), while in our test HSE06 gave 5.3 with Pr's 4f shell frozen.", "The gap in r²SCAN is usually too narrow, unless a real 4f level lies inside it."], "values": {"formation_energy_eV_per_atom": -3.149, "energy_above_hull_meV_per_atom": 0, "band_gap_eV": 5.82, "gap_is_direct": true, "least_direct_gap_eV": 5.82, "density_g_per_cm3": 4.48, "volume_Å3_per_atom": 14.17, "magnetic_order_without_4f_moments": "none", "dimensions_of_bonding": 3, "is_polar": false, "nearest_neighbours_Å": {"Si–O": 1.63, "Pr–O": 2.44, "K–O": 2.57, "Pr–F": 2.72, "K–F": 2.76}, "neighbours": {"K1": "2 F at 2.76 Å and 8 O (4 at 2.85 and 4 at 2.92 Å)", "K2": "7 O at 2.57 to 2.92 Å [1 more O at 3.33 Å]", "Pr": "7 O at 2.44 to 2.63 Å and 1 F at 2.72 Å [1 more O at 3.35 Å]", "Si": "4 O (1 at 1.63 and 3 at 1.64 Å) [SiO₄ tetrahedron, angles 105 to 112°]", "O1 and O2": "1 Si at 1.63 to 1.64 Å, 2 Pr at 2.44 to 2.51 Å and 2 K at 2.85 to 2.92 Å", "O3": "1 Si at 1.64 Å, 1 Pr at 2.48 Å and 4 K at 2.69 to 2.81 Å", "O4": "1 Si at 1.64 Å, 2 Pr at 2.55 and 2.63 Å and 1 K at 2.57 Å", "F": "4 Pr at 2.72 Å and 2 K at 2.76 Å"}, "shortest_distances_of_other_pairs_Å": {"Pr–Si": 3.13, "K–Si": 3.26, "K–K": 3.43, "K–Pr": 3.66, "Pr–Pr": 3.84}, "lowest_mixture_of_other_formulas": [{"formula": "K3PrSi2O7", "space_group": "P6_3/mcm", "share_of_atoms": 0.578, "formation_energy_eV_per_atom": -2.875, "structure_is_by_analogy": true}, {"formula": "Pr2SiO5", "space_group": "P2_1/c", "share_of_atoms": 0.356, "formation_energy_eV_per_atom": -3.523, "structure_is_by_analogy": true}, {"formula": "KF", "space_group": "Fm-3m", "share_of_atoms": 0.067, "formation_energy_eV_per_atom": -2.929, "structure_is_from": "the Materials Project"}], "energy_above_that_mixture_meV_per_atom": -40}, "structure": {"cell": {"a": 12.409, "c": 5.521}, "sites": [["K", "2a", 0, 0, 0], ["K", "8g", 0.0924, 0.3975, 0.5003], ["Pr", "8g", 0.1177, 0.8156, 0.4827], ["Si", "8g", 0.1042, 0.2453, 0.991], ["O", "8g", 0.0357, 0.2057, 0.7539], ["O", "8g", 0.0507, 0.1973, 0.2389], ["O", "8g", 0.116, 0.3764, 0.0046], ["O", "8g", 0.1997, 0.7737, 0.0538], ["F", "2b", 0, 0, 0.5]], "relaxed_in": "r²SCAN", "before_relaxation": {"source": "a calculated one from the Materials Project", "space_group": "I-4", "cell": {"a": 12.393, "c": 5.523}, "sites": [["K", "2a", 0, 0, 0], ["K", "8g", 0.0925, 0.3977, 0.5005], ["Pr", "8g", 0.1174, 0.8158, 0.4824], ["Si", "8g", 0.1043, 0.2453, 0.9903], ["O", "8g", 0.0353, 0.2054, 0.7539], ["O", "8g", 0.0511, 0.1972, 0.2387], ["O", "8g", 0.1163, 0.3767, 0.0041], ["O", "8g", 0.2, 0.7733, 0.0568], ["F", "2b", 0, 0, 0.5]]}}, "notes_on_the_results": {"notes": ["Through its 7 O and 1 F, Pr shares faces with 2 Pr, edges with 2 Si, and corners with 3 Pr and 3 Si. Through its 4 O, Si shares edges with 2 Pr, and corners with 3 Pr. That count leaves out K.", "The formation energy is relative to bcc K, double hcp Pr, diamond Si, O₂ molecules and F₂ molecules.", "The relaxed crystal is itself among the listed phases, one from the Materials Project, and the Materials Project or the COD lists a sample in its space group.", "No moments survive from a start with parallel spins.", "The band gap is direct, at Γ."]}, "run_times": {"relaxation_and_ground_state": ["The learned potential PET-OMat, first guess at the structure, which DFT may not use (30 atoms): 12 s on 4 vCPUs (AMD EPYC).", "Our DFT code, r²SCAN single point (30 atoms, 24 k-points, spin-polarised): 30 s on 4 vCPUs (AMD EPYC).", "Our DFT code, r²SCAN single point (30 atoms, 81 k-points): 15 s on 16 vCPUs (AMD EPYC).", "Our DFT code, r²SCAN relaxation (30 atoms, 24 k-points, 5 steps): 15 s on 16 vCPUs (AMD EPYC).", "Our DFT code, r²SCAN single point with band energies (30 atoms, 24 k-points, bands at 37 k-points): 25 s on 16 vCPUs (AMD EPYC).", "Our DFT code, r²SCAN single point with band energies (30 atoms, 24 k-points, bands at 3 k-points): 22 s on 4 vCPUs (AMD EPYC).", "Together these used 19 vCPU-minutes."]}}